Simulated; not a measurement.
{"formula": "LiScPaSe4", "space_group": "Imma", "property": "relaxed structure and formation energy", "method": {"name": "r²SCAN+rVV10", "program": "dft", "known_error": "On compounds of Pa to Cm in our tests, with or without rVV10, it missed over 50 measured formation enthalpies by 0.07 to 0.08 eV per atom and 147 volumes by 2.2% on average. Its competing phases and elements may have used any of our builds. Put on one zero, their energies agreed within 0.13 meV per atom in nine of ten, but about one magnetic run in fifty ended in another state."}, "notes": ["A learned potential took the relaxation's first steps, and DFT finished it. No distortion of lower symmetry was looked for, except any that an order of spins or orbitals brings, so the crystal may be unstable against one.", "The values with spin–orbit coupling rest on a further run, with no atom moved and the spins started along c. All the others leave it out. With Pa to Cm we haven't tested the coupling's effect on the formation energy against measurement, and it can differ much between functionals and between programs.", "The hull is built from a list of measured and predicted phases of these elements, in the same method. Most of those were relaxed by a learned potential and then loosely by DFT, which in a few left the potential's cell as it was.", "In our tests the cohesive energies of 22 transition metals missed by 0.4 eV per atom on average, and a compound carries its elements' errors in proportion.", "In our tests the cohesive energies of Th to Cm missed by up to 1 eV per atom.", "A label such as Se1 counts that element's sites, in the structure's order.", "The formation energy is relative to bcc Li, hcp Sc (ferromagnetic in r²SCAN+rVV10, unlike the real metal; the moments lower that metal by about 40 meV per Sc atom), tetragonal Pa and trigonal Se.", "Our list of phases has no other structure of this formula, so none was compared.", "Few compounds of Pa have been made, so a missing competing phase is likelier than usual.", "A partly filled 5f shell has several states in r²SCAN, and a calculation can end in one that is up to 0.1 eV per atom above the lowest, with another gap and another ranking of the magnetic orders.", "The moments on protactinium are the spins alone, without the orbital moment, which opposes the spin and is usually as large or larger. The real moments on protactinium, and their order, may be quite different, or they may vanish.", "Protactinium has no stable isotope, so this crystal is radioactive.", "Its gap is called direct or indirect in the zone of the magnetic cell, which is twice as large as the crystal's primitive cell and folds its bands. r²SCAN puts the filled 5f levels of protactinium too high and the empty ones too low, so the real gap may be much wider than r²SCAN's.", "Its band edges weren't searched for again with spin–orbit coupling, so its gap with that may be too wide. Its two gaps alone don't show whether spin–orbit coupling has inverted the bands.", "With spin–orbit coupling a gap in r²SCAN+rVV10 is usually too narrow, unless the bands are inverted, so it needn't be nearer the real one than the gap without.", "r²SCAN+rVV10 can choose the wrong magnetic order, or give one to a crystal that really has none."], "values": {"formation_energy_eV_per_atom": -1.7, "energy_above_hull_meV_per_atom": 51, "cohesive_energy_eV_per_atom": 5.06, "band_gap_eV": 0.38, "gap_is_direct": true, "least_direct_gap_eV": 0.38, "density_g_per_cm3": 5.35, "volume_Å3_per_atom": 26.56, "magnetic_order": "antiferromagnetic", "kind_of_order_is_decided_in_this_method": true, "net_moment_μB_per_formula_unit": 0.0, "formation_energy_with_spin_orbit_eV_per_atom": -1.699, "band_gap_with_spin_orbit_eV": 0.21, "dimensions_of_bonding": 3, "is_polar": false, "nearest_neighbours_Å": {"Li–Se": 2.59, "Sc–Se": 2.72, "Pa–Se": 2.84}, "neighbours": {"Li": "4 Se (2 at 2.59 and 2 at 2.62 Å) [LiSe₄ tetrahedron, angles 99 to 124°]", "Sc": "6 Se (4 at 2.72 and 2 at 2.73 Å) [ScSe₆ octahedron]", "Pa": "6 Se (2 at 2.84 and 4 at 2.86 Å) [PaSe₆ octahedron, angles 85 to 95°]", "Se1": "1 Li at 2.62 Å, 2 Sc at 2.72 Å and 1 Pa at 2.84 Å", "Se2": "1 Li at 2.59 Å, 1 Sc at 2.73 Å and 2 Pa at 2.86 Å"}, "shortest_distances_of_other_pairs_Å": {"Sc–Sc": 3.92}, "lowest_mixture_of_other_formulas": [{"formula": "LiScSe2", "space_group": "Fd-3m", "share_of_atoms": 0.571, "formation_energy_eV_per_atom": -1.837, "structure_is_from": "our own calculations"}, {"formula": "PaSe2", "space_group": "Pnma", "share_of_atoms": 0.429, "formation_energy_eV_per_atom": -1.637, "structure_is_by_analogy": true}], "energy_above_that_mixture_meV_per_atom": 51}, "structure": {"cell": {"a": 7.845, "b": 8.39, "c": 11.298}, "sites": [["Li", "4e", 0, 0.25, 0.6403], ["Sc", "4c", 0.25, 0.25, 0.25], ["Pa", "4a", 0, 0, 0], ["Se", "8h", 0, 0.0252, 0.2508], ["Se", "8i", 0.2483, 0.25, 0.0082]], "relaxed_in": "r²SCAN+rVV10", "before_relaxation": {"source": "a calculated one from the Alexandria database", "space_group": "Imma", "cell": {"a": 7.933, "b": 8.364, "c": 11.336}, "sites": [["Li", "4e", 0, 0.25, 0.6385], ["Sc", "4c", 0.25, 0.25, 0.25], ["Pa", "4a", 0, 0, 0], ["Se", "8h", 0, 0.0235, 0.249], ["Se", "8i", 0.2448, 0.25, 0.0076]]}}, "notes_on_the_results": {"notes": ["Through its 4 Se, Li shares corners with 6 Sc and 6 Pa. Through its 6 Se, Sc shares edges with 2 Sc and 4 Pa, and corners with 6 Li. Through its 6 Se, Pa shares edges with 4 Sc and 2 Pa, and corners with 6 Li."]}, "run_times": {"relaxation_and_ground_state": ["The learned potential PET-MAD, first guess at the structure, which DFT may not use (14 atoms): 13 s on 4 vCPUs (Intel Xeon).", "r²SCAN+rVV10 single point, 4 runs (14 atoms): from 11 s (45 k-points, light settings) to 36 s (48 k-points, spin-polarised, light settings) on 4 vCPUs (Intel Xeon), summing to 1.7 min.", "r²SCAN+rVV10 single point, 10 runs (spin-polarised): from 7 s (14 atoms, 45 k-points, light settings) to 73 s (28 atoms, 64 k-points) on 16 vCPUs, summing to 4.9 min.", "r²SCAN+rVV10 relaxation (14 atoms, 72 k-points, spin-polarised, 5 steps): 26 s on 16 vCPUs (Intel Xeon).", "r²SCAN+rVV10 single point with band energies, 3 runs (28 atoms, spin-polarised): from 45 s (24 k-points, bands at 13 k-points) to 2.0 min (64 k-points, bands at 15 k-points) on 16 vCPUs (Intel Xeon), summing to 4.5 min.", "r²SCAN+rVV10+SOC single point with band energies (28 atoms, 24 k-points, bands at 13 k-points): 2.7 min on 16 vCPUs (Intel Xeon).", "Together these used 3.5 vCPU-hours."]}}